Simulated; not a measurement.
{"formula": "MgZrPdAg", "space_group": "F-43m", "property": "Bader charges", "method": {"name": "r²SCAN, with Bader's analysis of the density", "program": "our DFT code", "known_error": "In our tests on over 100 crystals, our DFT code's and VASP's mean charges of an element differed by 0.01 e in the median, and by about 0.3 e at most, in perchlorates, where our DFT code's match a calculation with all the electrons."}, "notes": ["A Bader charge is not an oxidation state: in a salt it's usually smaller, and in an alloy it also counts how the atoms share the space.", "Our own script averages the atoms' charges, and gives any maximum of the density on a bond between two like atoms of a non-metal or metalloid to those atoms.", "Electrons between the atoms, as in an electride, count as an atom's unless the density has a maximum there."], "values": {"mean_charges_e": {"Mg": 1.56, "Zr": 1.58, "Pd": -1.8, "Ag": -1.34}, "mean_basin_volumes_Å3": {"Mg": 6.0, "Zr": 14.9, "Pd": 26.9, "Ag": 24.8}}, "structure": {"cell": {"a": 6.619}, "sites": [["Mg", "4a", 0, 0, 0], ["Zr", "4b", 0.5, 0.5, 0.5], ["Pd", "4c", 0.25, 0.25, 0.25], ["Ag", "4d", 0.75, 0.75, 0.75]], "relaxed_in": "r²SCAN", "starting_structure": "a calculated one from the Alexandria database"}, "ground_state": {"method": "r²SCAN", "program": "our DFT code", "energy_above_hull_meV_per_atom": 51, "magnetic_order": "none"}, "run_times": {"this_property": ["Our DFT code, r²SCAN single point with Bader charges (4 atoms, 14×14×14 k-mesh): 8 s on 4 vCPUs (AMD EPYC)."]}}